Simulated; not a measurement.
{"formula": "CaYGa2", "space_group": "P4/mmm", "property": "electric field gradients and quadrupole couplings", "method": {"name": "r²SCAN", "program": "dft", "known_error": "In our tests on 74 crystals, 83 quadrupole couplings of various elements lay typically 10% from the measured ones, and within 25% four times in five, though small ones can be far off."}, "notes": ["The gradients are for atoms at rest. Vzz is the tensor's principal value of largest size. A coupling is the size of eQVzz/h, for the isotope's tabulated quadrupole moment Q (Stone, IAEA, INDC(NDS)-0833, 2021)."], "caution": "Some of these results are doubtful; see the notes after them.", "structure": {"cell": {"a": 3.592, "c": 7.267}, "sites": [["Ca", "1a", 0, 0, 0], ["Y", "1b", 0, 0, 0.5], ["Ga", "2h", 0.5, 0.5, 0.2579]], "relaxed_in": "r²SCAN", "starting_structure": "a calculated one from the Alexandria database"}, "values": {"sites": {"Ca": {"Vzz_1e21_V_per_m2": -0.42, "asymmetry": 0.0, "isotope": "43Ca", "quadrupole_coupling_size_MHz": 0.412, "highest_NQR_line_MHz": 0.088}, "Y": {"Vzz_1e21_V_per_m2": 2.8, "asymmetry": 0.0}, "Ga": {"Vzz_1e21_V_per_m2": 0.1, "asymmetry": 0.0, "Vzz_axis": "along c", "isotope": "69Ga", "quadrupole_coupling_size_MHz": 0.423, "highest_NQR_line_MHz": 0.211}}}, "ground_state": {"method": "r²SCAN", "program": "dft", "energy_above_hull_meV_per_atom": 84, "magnetic_order": "none"}, "notes_on_the_results": {"notes": ["By Löwdin's projections, Ga's p orbital along the axis of Vzz holds 0.78 electrons, and the two across it 0.77 each on average. These counts move charge from anions to cations, so they compare only between sites with like neighbours, and to about 0.03 electron. In our tests an imbalance of under 0.2 electron followed the gradient poorly.", "At Ca and Y, a coarser mesh of k-points may change the gradient by up to a quarter, or by 0.04 × 10²¹ V/m² where it is small."]}, "run_times": {"this_property": ["r²SCAN single point with electric field gradients (4 atoms, 10,580 k-points): 14 s on 16 vCPUs (AMD EPYC).", "r²SCAN single point with electric field gradients (4 atoms, 4,096 k-points): 28 s on 4 vCPUs (Intel Xeon).", "r²SCAN single point (4 atoms, 2,250 k-points): 31 s on 4 vCPUs (Intel Xeon).", "Together these used 7.7 vCPU-minutes."]}}